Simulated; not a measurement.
{"formula": "BaPdP", "space_group": "P2_13", "property": "orbital make-up of the electronic states", "method": {"name": "r²SCAN, with Löwdin's projections of the states", "program": "our DFT code", "known_error": "In our tests on 61 crystals, our DFT code and VASP agreed within 0.05 eV on a centre and 1 point on a share nine times in ten, but another choice of orbitals often changes a share by 10 to 60% of itself, and typically moves a centre by 0.1 eV, or by 0.3 for an early metal's d and 0.7 for a metal's p."}, "notes": ["Our DFT code projects the states on free atoms' orbitals, made orthogonal by Löwdin's method, and our own script averages over energy, so counts and shares are approximate.", "A shell's centre is the mean energy of the middle 80% of its filled states, over all its element's atoms, and its marks are the means around their 10% and 90% points. Its count includes its share of the bonds, so a formally empty shell has one too.", "Energies are from the Fermi level, and states are counted down to −12 eV, or −17 for Ba 5p and P 3p. A shell may have gaps between its marks, so its centre is a mean and needn't be a level. Weight in a distant band can pull a mark far out, and the centre too.", "Densities of states are of both spins, and are converged to about 5%, except beside narrow peaks and in dips. Those at the Fermi level are averaged over about 0.1 eV, so beside a steep edge they take in its tail.", "The rest of the states lies in shells that aren't named, such as most elements' outer s, or in no orbital, as between the atoms. Most metals' empty p shells aren't projected on, so their neighbours' counts and shares take in part of that weight.", "The empty d shell of Ba is projected on for the shares, and not for the counts.", "The d shell of Ba is wide enough to take in part of the neighbours' states, so its weight at the Fermi level can be too high.", "These states are calculated without spin–orbit coupling, which would split Ba 5p."], "values": {"filled_shells": {"Ba 5p": {"electrons_per_atom": 6.0, "centre_eV": -13.69, "lower_mark_eV": -14.1, "upper_mark_eV": -12.8}, "Pd 4d": {"electrons_per_atom": 9.3, "centre_eV": -3.43, "lower_mark_eV": -4.9, "upper_mark_eV": -1.9}, "P 3p": {"electrons_per_atom": 4.2, "centre_eV": -3.09, "lower_mark_eV": -5.1, "upper_mark_eV": -0.7}}, "states_at_the_fermi_level_per_eV_per_atom": 0.31, "mean_states_per_eV_per_atom_in_ranges_from_the_fermi_level": {"−1.5 to 0 eV": 0.48, "−0.3 to 0 eV": 0.56, "0 to 0.3 eV": 0.22, "0 to 1.5 eV": 0.26}, "shares_at_the_fermi_level_percent": {"P 3p": 39, "Pd 4d": 27, "Ba 5d": 26, "the rest": 9}, "states_at_the_fermi_level_per_eV_per_atom_of_its_element": {"Ba 5d": 0.24, "Pd 4d": 0.25, "P 3p": 0.36}}, "structure": {"cell": {"a": 6.601}, "sites": [["Ba", "4a", 0.1112, 0.1112, 0.1112], ["Pd", "4a", 0.4009, 0.4009, 0.4009], ["P", "4a", 0.8326, 0.8326, 0.8326]], "relaxed_in": "r²SCAN", "starting_structure": "a calculated one from the Open Quantum Materials Database"}, "ground_state": {"method": "r²SCAN", "program": "our DFT code", "energy_above_hull_meV_per_atom": 0, "magnetic_order": "none"}, "notes_on_the_results": {"notes": ["Within 1.5 eV of the Fermi level the density of states, per eV and atom and averaged over about 0.1 eV, is highest (0.78) at −1.25 eV. Unaveraged, it is under 0.002, as in a gap or a very light band, from about +0.80 to +1.30 eV."]}, "run_times": {"this_property": ["Our DFT code, r²SCAN single point with density of states, 2 runs (12 atoms, 6×6×6 k-mesh, 10×10×10 k-mesh for the density of states): 30 to 31 s each on 16 vCPUs (AMD EPYC).", "Of these, the runs added for the analysis of the shells (methods run: r²SCAN) used 8.0 vCPU-minutes.", "Of these, the runs added for the analysis of the Fermi level (methods run: r²SCAN) used 8.3 vCPU-minutes.", "A calculation may also rest on runs that weren't added for it."]}}